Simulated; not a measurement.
{"formula": "C5HN7", "space_group": "P2_1/c", "property": "relaxed structure and formation energy", "method": {"name": "r²SCAN+rVV10", "program": "dft", "known_error": "On molecular and organic crystals with hydrogen in our tests, none with a Hubbard U, it put 14 formation energies 0.1 eV per atom below their measured enthalpies, and made volumes 5% too small, on average. Its competing phases and elements may have used any of our builds. Put on one zero, their energies agreed within 0.13 meV per atom in nine of ten, but about one magnetic run in fifty ended in another state."}, "notes": ["The hull is built from a list of measured and predicted phases of these elements, in the same method. Most of those were relaxed by a learned potential and then loosely by DFT, which in a few left the potential's cell as it was.", "The cohesive energy is relative to free atoms, and not to free molecules.", "An organic compound can lie far above the hull and still keep, since its bonds change only over high barriers.", "The groups are judged by their atoms' distances, and leave out bonds to metals.", "A label such as C1 counts that element's sites, in the structure's order.", "The formation energy is relative to graphite, H₂ molecules and N₂ molecules.", "Our list of phases has no other structure of this formula, so none was compared.", "In a crystal of molecules, the gap in r²SCAN+rVV10 was typically 35 to 45% narrower than by G₀W₀ in our tests."], "structure": {"cell": {"a": 7.218, "b": 12.68, "c": 9.223, "beta": 127.82}, "sites": [["C", "4e", 0.015, 0.244, 0.5029], ["C", "4e", 0.0144, 0.5772, 0.1615], ["C", "4e", 0.0764, 0.6796, 0.1494], ["C", "4e", 0.2026, 0.22, 0.6863], ["C", "4e", 0.263, 0.6704, 0.7269], ["H", "4e", 0.3751, 0.7128, 0.4292], ["N", "4e", 0.04, 0.5082, 0.8356], ["N", "4e", 0.1032, 0.6625, 0.547], ["N", "4e", 0.2538, 0.7372, 0.2952], ["N", "4e", 0.3575, 0.2008, 0.8368], ["N", "4e", 0.4317, 0.5157, 0.7734], ["N", "4e", 0.4331, 0.5982, 0.8455], ["N", "4e", 0.4527, 0.0623, 0.2271]], "relaxed_in": "r²SCAN+rVV10", "before_relaxation": {"source": "a measured one from the Crystallography Open Database", "space_group": "P2_1/c", "cell": {"a": 7.322, "b": 12.813, "c": 9.32, "beta": 127.94}, "sites": [["C", "4e", 0.0086, 0.243, 0.4978], ["C", "4e", 0.0183, 0.5774, 0.1644], ["C", "4e", 0.0809, 0.6798, 0.1519], ["C", "4e", 0.198, 0.2202, 0.682], ["C", "4e", 0.2665, 0.6719, 0.7297], ["H", "4e", 0.359, 0.7147, 0.413], ["N", "4e", 0.0344, 0.5066, 0.8312], ["N", "4e", 0.109, 0.6637, 0.5516], ["N", "4e", 0.2577, 0.7366, 0.298], ["N", "4e", 0.3521, 0.203, 0.8308], ["N", "4e", 0.4276, 0.518, 0.7727], ["N", "4e", 0.436, 0.6001, 0.8501], ["N", "4e", 0.4409, 0.0587, 0.2214]]}}, "values": {"formation_energy_eV_per_atom": 0.38, "energy_above_hull_meV_per_atom": 446, "cohesive_energy_eV_per_atom": 5.35, "band_gap_eV": 2.92, "gap_is_direct": false, "least_direct_gap_eV": 2.93, "density_g_per_cm3": 1.58, "volume_Å3_per_atom": 12.82, "magnetic_order": "none", "covalent_groups_of_non_metals_per_formula_unit": {"C5HN7": 1}, "dimensions_of_bonding": 0, "is_polar": false, "nearest_neighbours_Å": {"H–N": 1.03, "N–N": 1.12, "C–N": 1.15}, "neighbours": {"C1 and C3": "1 N at 1.37 Å and 2 C at 1.39 to 1.41 Å", "C2 and C4": "1 N at 1.15 to 1.16 Å and 1 C at 1.40 to 1.41 Å (N–C–C 177 to 180°)", "C5": "3 N (1 at 1.32, 1 at 1.35 and 1 at 1.38 Å)", "H": "1 N at 1.03 Å, facing 1 N at 1.82 Å (N–H···N 162°)", "N1 and N4": "1 C at 1.15 to 1.16 Å", "N2": "2 C at 1.32 and 1.37 Å (104° apart)", "N3": "1 H at 1.03 Å and 2 C at 1.35 and 1.37 Å (C–N–C 107°)", "N5": "2 N at 1.12 and 1.24 Å (172° apart)", "N6": "1 N at 1.24 Å and 1 C at 1.38 Å (N–N–C 115°)", "N7": "1 N at 1.12 Å"}, "lowest_mixture_of_other_formulas": [{"formula": "N2", "space_group": "P4_2/mnm", "share_of_atoms": 0.462, "formation_energy_eV_per_atom": -0.047, "structure_is_from": "the Materials Project"}, {"formula": "C", "share_of_atoms": 0.346}, {"formula": "C3H6N6", "space_group": "P2_1/c", "share_of_atoms": 0.192, "formation_energy_eV_per_atom": -0.23}], "energy_above_that_mixture_meV_per_atom": 446}, "measured": ["Measured at 100 K: a = 7.322 Å, b = 12.813 Å, c = 9.320 Å and β = 127.94° (Windler et al., Acta Crystallographica E, 2015; COD 2240986). The relaxed volume is 3.3% smaller. In the measured cell, the relaxed fractional coordinates put every atom within 0.13 Å of its measured place.", "Measured: volume 13.26 Å³/atom (100 K, diffraction)."], "notes_on_the_results": {"notes": ["DFT reaches this structure both by itself and after a learned potential has taken the relaxation's first steps. No distortion of lower symmetry was looked for, except any that an order of spins or orbitals brings, so the crystal may be unstable against one.", "The strongest bonds, judged by their lengths, form separate C₅HN₇ groups, and the shortest contact between those is H–N at 1.82 Å. Between atoms other than H it is N–N at 2.82 Å.", "The relaxed crystal is itself among the listed phases, and the Materials Project or the COD lists a sample in its space group.", "No moments survive from a start with parallel spins.", "The band gap is indirect, from a point near k = (0.34, 0, 0.19) to the zone-boundary point k = (0.5, 0, 0). At their nearest, the two edges' k-points lie 0.15 Å⁻¹ apart. The least direct gap lies at a point near k = (0.41, 0, 0.1). Here k is in the reciprocal axes of the conventional cell."]}, "run_times": {"relaxation_and_ground_state": ["The learned potential PET-MAD, first guess at the structure, which DFT may not use (52 atoms): 28 s on 4 vCPUs (AMD EPYC).", "r²SCAN+rVV10 single point, 2 runs (52 atoms, spin-polarised): 9 s (20 k-points) and 12 s (12 k-points) on 16 vCPUs (AMD EPYC).", "r²SCAN+rVV10 relaxation, 5 runs (52 atoms): from 15 s (20 k-points, 2 steps) to 45 s (12 k-points, 7 steps) on 16 vCPUs, summing to 2.5 min.", "r²SCAN+rVV10 single point with band energies, 3 runs (52 atoms, 20 k-points): from 17 s (bands at 30 k-points) to 45 s (bands at 59 k-points) on 16 vCPUs, summing to 81 s.", "Together these used 68 vCPU-minutes."]}}